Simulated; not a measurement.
{"step": "MoO2Br2* + Si* → MoO2Br* + SiBr*", "face": "tetragonal MoSi₂(112)", "about": "Part of a network of reactions for the thermal atomic layer deposition of MoSi2 on itself. The slab was cut from the crystal at rev-vdW-DF2's lattice (a = 3.215, c = 7.867 Å), and is 8.3 Å thick, with its lowest 57% of atoms held and Si outermost. In rev-vdW-DF2 it had the lowest surface energy of 19 endings of 9 low-index faces that aren't polar, each in its smallest cell, at chemical potentials midway between those of the film's equilibria with its two neighbouring solids. In rev-vdW-DF2's tests of this slab with Cl, CO and an adatom, a finer k-mesh than the energies' moved an energy of adsorption by up to 0.02 eV (1.8%), a wider cell (where the site was the same) by 0.03 eV (2.3%), and more held layers by 0.09 eV (7.4%), where the percentages are of those energies' mean size. Its outer atoms shift off their symmetric places, in patterns that lie within 0.02 eV a cell of one another. The film is taken to be this form of the crystal, though it may grow in another, or be amorphous.", "method": "Plane-wave PAW DFT in our DFT code. rev-vdW-DF2 made the structures and vibrations, from starts that learned potentials proposed, and r²SCAN+rVV10, optB88-vdW and RPBE are single points on those structures. optB88-vdW is close kin to rev-vdW-DF2, so their agreement shows little, and RPBE has no dispersion, so it binds large fragments too weakly. A star marks what is adsorbed. Each fragment is alone in its cell on a clean face, where a film that grows is crowded and rough. Energies are electronic, with no zero-point energy unless they say so. The slab is Mo24Si60, with its lowest 48 atoms held, in a cell of 1.24 nm² by 25 Å, with a dipole correction. Its k-mesh is 2×2 shifted for structures and 3×3 for energies, which are extrapolated from a Gaussian smearing of 0.2 eV. Each energy had a search for lower electronic states. rev-vdW-DF2's also tested for a magnet, and the other methods have spin only where it found one. Wavenumbers are with the slab held still, so by the reduced mass the stretch of a bond to one of its atoms is too low, by up to about half where that atom is much the lighter. Reactants and products are each at their lowest found, and apart, from runs that aren't among those timed here. For a metal complex that any cycle doses, a whole silane, H2, O2, O3 and N2O, that is only among the forms in which it lands from the gas. Atoms count as bonded within 1.22 times the sum of their covalent radii plus 0.1 Å, and hollows of different stacking aren't told apart.", "search": "The learned potential PET-MAD began 18 scans and 40 guesses with the bonds half made, and refined the lowest, which it also tried at 24 other places. Another learned potential climbed from 32 copies of the lowest tops. DFT tried 4 of the lowest paths, and a lower one may exist. Moves between sites and conformers are taken to be faster than the step. One calculator jumped between all these structures, which is the likely cause of any warning on its trajectory's energy.", "known_errors": ["Against 15 barriers of small molecules on Ru, Rh, Ir and NiAl, derived from measurements (three are those of functionals that match molecular beams, one of them RPBE), the mean absolute error was 0.41 eV (46% of the mean size) in rev-vdW-DF2, 0.50 (55%) in r²SCAN+rVV10, 0.35 (39%) in optB88-vdW and 0.16 (18%) in RPBE. On average rev-vdW-DF2 put the 7 from the gas 0.56 eV (77%) too low, the 5 splittings on the surface 0.29 eV (31%) too low and the 3 recombinations 0.28 eV (22%) too high. In rev-vdW-DF2, 29 differences between them of over 0.2 eV (0.87 on average) were 58% off, and 86% had the right sign. So rev-vdW-DF2 missed our pass mark (0.2 eV and 25%, with differences under 50% off and 85% right in sign). RPBE met it. Trends between faces are barely tested. No measured case had a halogen, a precursor or a large ligand, or was on Mo or a silicide.", "In all 26 whole reactions that were checked against tabulated enthalpies (of metal halides, carbonyls and RuO₄), all four methods put the way from the gaseous precursor to the film too far uphill, by a mean 1.6 to 1.9 eV a molecule (47% to 57% of the mean size). Their spread doesn't show this error, and how it's shared among the steps is unknown.", "A random 162 steps were searched again on PET-MAD alone, about three times as hard and from another seed. In rev-vdW-DF2 its top was over 0.1 eV lower (about 14% of a typical barrier) in 24, and that much higher in 11. Only 10 of the lower ones were converged saddles that lead to the products, and those were at most 0.5 eV lower.", "As a test of the program alone, VASP made r²SCAN+rVV10 single points on the same structures for 1099 steps of smaller fragments without spin. Its barriers differed from our DFT code's by a mean 0.004 eV (0.6% of their mean size), and by at most 0.03."], "outcome": "The top is a saddle that was converged on DFT's forces, with a negative curvature along its mode. DFT relaxations from its two sides gave the structures before and after it. Those could stop at 0.05 eV/Å, so either may be a shelf and no true minimum.", "top_above_the_reactants_eV": {"rev-vdW-DF2": 0.98, "r²SCAN+rVV10": 0.87, "optB88-vdW": 0.9, "RPBE": 1.0, "range": "0.13 eV, 14% of their mean size (0.11 eV without RPBE)"}, "reaction_energy_eV": {"rev-vdW-DF2": -0.5, "r²SCAN+rVV10": -0.74, "optB88-vdW": -0.41, "RPBE": -0.76, "range": "0.35 eV, 58% of their mean size (0.33 eV without RPBE)", "signs": "agree"}, "rates": {"about": "By transition-state theory, at kT/h over the highest in free energy of the top and the two sides, with no tunnelling, diffusion or count of equivalent paths. Where two fragments meet, a constant is per site, and is to be multiplied by both coverages. The adsorbate's atoms vibrate harmonically on a rigid slab, with imaginary modes and those under 50 cm⁻¹ raised to that, which understates the entropy of what is loosely bound.", "°C": [200, 300, 400], "forward": {"rev-vdW-DF2_zero_point_change_to_the_top_eV": 0.0, "rev-vdW-DF2_prefactor_over_the_top_at_300_°C_per_s": "1.0e+12", "log10_rate_constant_per_s": {"rev-vdW-DF2": [1.6, 3.4, 4.7], "r²SCAN+rVV10": [2.8, 4.4, 5.5], "optB88-vdW": [2.4, 4.1, 5.3], "RPBE": [1.3, 3.2, 4.5], "range": [1.5, 1.2, 1.0], "range_without_RPBE": [1.2, 1.0, 0.8]}}, "backward": {"rev-vdW-DF2_zero_point_change_to_the_top_eV": 0.0, "rev-vdW-DF2_prefactor_over_the_top_at_300_°C_per_s": "8.1e+11", "log10_rate_constant_per_s": {"rev-vdW-DF2": [-3.8, -1.0, 0.9], "r²SCAN+rVV10": [-5.2, -2.2, -0.1], "optB88-vdW": [-2.0, 0.4, 2.1], "RPBE": [-6.9, -3.6, -1.3], "range": [4.9, 4.0, 3.4], "range_without_RPBE": [3.2, 2.6, 2.2]}}}, "in_rev-vdW-DF2": {"apart": {"MoO2Br2*": "Mo to 1 Mo and 3 Si; Br to 1 Si; O to 1 Si (×2)", "Si*": "Si to 1 Mo and 4 Si", "MoO2Br*": "Mo to 2 Mo and 5 Si; O to 1 Si (×2)", "SiBr*": "Si to 1 Mo and 4 Si"}, "along_the_path": {"before": {"eV_against_the_top_on_the_structures_mesh": -0.55, "parting_Mo1–Br2_Å": 2.63, "forming_Br2–Si6_Å": 4.17, "bonded": "Mo to 1 Mo and 2 Si; Br to 1 Si; O to 1 Mo and 1 Si; O to 1 Si; Si to 1 Mo and 2 Si"}, "top": {"eV_against_the_top_on_the_structures_mesh": 0.0, "parting_Mo1–Br2_Å": 2.97, "forming_Br2–Si6_Å": 2.42, "bonded": "Mo to 1 Mo and 2 Si; O to 1 Mo and 1 Si; O to 1 Si; Si to 1 Mo and 2 Si"}, "after": {"eV_against_the_top_on_the_structures_mesh": -1.19, "parting_Mo1–Br2_Å": 4.83, "forming_Br2–Si6_Å": 2.23, "bonded": "Mo to 1 Mo and 3 Si; O to 1 Si (×2); Si to 1 Mo and 2 Si"}}, "at_the_top": {"bonds_to_the_slab_Å": {"Mo1–Si(s)": [2.4, 2.5], "Mo1–Mo(s)": [2.89], "O4–Si(s)": [1.69], "O4–Mo(s)": [2.31], "O5–Si(s)": [1.7], "Si6–Si(s)": [2.31, 2.4], "Si6–Mo(s)": [2.52]}, "own_bonds_Å": {"Mo1–Br2": 2.97, "Mo1–Br3": 2.47, "Mo1–O4": 2.01, "Mo1–O5": 1.93, "Br2–Si6": 2.42}, "bader_charge_e": -2.04, "bader_charges_e": {"Mo1": 1.2, "Br2": -0.51, "Br3": -0.47, "O4": -1.34, "O5": -1.27, "Si6": 0.35}, "work_function_eV": {"clean": 4.58, "with_it": 4.99}, "d_band_centre_of_the_bonded_atoms_when_clean_eV": -0.28, "largest_move_of_a_slab_atom_Å": 0.65, "wavenumbers_cm-1": "38i 43 54 59 95 125 141 202 205 248 260 278 286 349 390 474 593 656", "structure_Å": "Mo1 0.00 0.00 1.51; Br2 2.51 1.21 2.55; Br3 0.75 -1.94 2.83; O4 -1.82 -0.68 0.99; O5 -0.35 1.88 1.76; Si6 2.99 3.12 1.14; Mo(s) -1.25 0.13 -1.10; Si(s) 1.23 -0.80 -0.39; Si(s) 0.20 2.10 0.17; Si(s) -2.46 -1.87 -0.03; Mo(s) 1.93 3.30 -1.14; Si(s) 4.52 2.34 -0.42; Si(s) 3.41 5.30 0.22"}}, "doubts": ["Some of these results are doubtful; see the notes after them."], "notes_on_the_results": {"doubts": ["MoO2Br* moves distant atoms of the slab by up to 0.41 Å, so its energy may include a change of the face itself.", "SiBr* moves distant atoms of the slab by up to 0.43 Å, so its energy may include a change of the face itself."]}, "run_times": ["a search for a fragment's poses with the learned potential PET-MAD (89 atoms): 1,101 s on 16 vCPUs (AMD EPYC).", "a search for a step's saddles with the learned potential PET-MAD (90 atoms): 2,033 s on 16 vCPUs (AMD EPYC).", "rev-vdW-DF2 search for a saddle and its ends in our DFT code, with the learned potential PET-MAD choosing the steps, 2 runs (90 atoms): 734 to 2,640 s each on 16 vCPUs (AMD EPYC).", "rev-vdW-DF2 relaxation of a slab in our DFT code (84 atoms): 23 s on 16 vCPUs (AMD EPYC).", "rev-vdW-DF2 single point on a slab in our DFT code, with a search for lower electronic states, 3 runs (84 to 90 atoms): 16 to 213 s each on 16 vCPUs (AMD EPYC).", "r²SCAN+rVV10 single point on a slab in our DFT code, with a search for lower electronic states, 2 runs (84 to 90 atoms): 92 to 134 s each on 16 vCPUs (AMD EPYC).", "optB88-vdW single point on a slab in our DFT code, with a search for lower electronic states, 2 runs (84 to 90 atoms): 29 to 49 s each on 16 vCPUs (AMD EPYC).", "RPBE single point on a slab in our DFT code, with a search for lower electronic states, 2 runs (84 to 90 atoms): 41 to 42 s each on 16 vCPUs (AMD EPYC, Intel Xeon).", "searches for saddles and their ends with a learned potential, and not DFT (90 atoms): 34 s on one shared H100.", "rev-vdW-DF2 force constants of an adsorbate by finite differences in our DFT code (90 atoms): 580 s on 16 vCPUs (AMD EPYC)."]}